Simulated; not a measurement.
{"formula": "Y6SnAs2Se3", "space_group": "C2/m", "property": "orbital make-up of the electronic states", "method": {"name": "r²SCAN+rVV10, with Löwdin's projections of the states", "program": "our DFT code", "known_error": "In our tests on 61 crystals, our DFT code and VASP agreed within 0.05 eV on a centre and 1 point on a share nine times in ten, but another choice of orbitals often changes a share by 10 to 60% of itself, and typically moves a centre by 0.1 eV, or by 0.3 for an early metal's d and 0.7 for a metal's p."}, "notes": ["Our DFT code projects the states on free atoms' orbitals, made orthogonal by Löwdin's method, and our own script averages over energy, so counts and shares are approximate.", "A shell's centre is the mean energy of the middle 80% of its filled states, over all its element's atoms, and its marks are the means around their 10% and 90% points. Its count includes its share of the bonds, so a formally empty shell has one too.", "Energies are from the Fermi level, and states are counted down to −17 eV. A shell may have gaps between its marks, so its centre is a mean and needn't be a level. Weight in a distant band can pull a mark far out, and the centre too.", "Densities of states are of both spins, and are converged to about 5%, except beside narrow peaks and in dips. Those at the Fermi level are averaged over about 0.1 eV, so beside a steep edge they take in its tail.", "The rest of the states lies in shells that aren't named, such as most elements' outer s, or in no orbital, as between the atoms. Most metals' empty p shells aren't projected on, so their neighbours' counts and shares take in part of that weight.", "The d shell of Y is wide enough to take in part of the neighbours' states, so its weight in the filled states and at the Fermi level can be too high.", "These states are calculated without spin–orbit coupling, which would split Se 4p and Sn 5p."], "values": {"filled_shells": {"Y 4d": {"electrons_per_atom": 2.0, "centre_eV": null, "lower_mark_eV": null, "upper_mark_eV": -0.6}, "Sn 5s": {"electrons_per_atom": 1.3, "centre_eV": -7.57, "lower_mark_eV": -8.0, "upper_mark_eV": -5.9}, "Sn 5p": {"electrons_per_atom": 3.2, "centre_eV": -1.84, "lower_mark_eV": -3.9, "upper_mark_eV": -1.0}, "As 4s": {"electrons_per_atom": 1.5, "centre_eV": -11.38, "lower_mark_eV": -11.6, "upper_mark_eV": -11.0}, "As 4p": {"electrons_per_atom": 4.0, "centre_eV": -3.27, "lower_mark_eV": -4.5, "upper_mark_eV": -2.4}, "Se 4p": {"electrons_per_atom": 4.7, "centre_eV": -4.82, "lower_mark_eV": -5.7, "upper_mark_eV": -3.6}}, "states_at_the_fermi_level_per_eV_per_atom": 0.29, "mean_states_per_eV_per_atom_in_ranges_from_the_fermi_level": {"−1.5 to 0 eV": 0.22, "−0.3 to 0 eV": 0.26, "0 to 0.3 eV": 0.3, "0 to 1.5 eV": 0.49}, "shares_at_the_fermi_level_percent": {"Y 4d": 79, "Sn 5p": 6, "Se 4p": 6, "As 4p": 4, "the rest": 5}, "states_at_the_fermi_level_per_eV_per_atom_of_its_element": {"Y 4d": 0.47, "Sn 5s": 0.003, "Sn 5p": 0.21, "As 4s": 0.003, "As 4p": 0.064, "Se 4p": 0.065}}, "structure": {"cell": {"a": 18.031, "b": 4.134, "c": 8.292, "beta": 103.2}, "sites": [["Y", "4i", 0.1684, 0, 0.0937], ["Y", "4i", 0.1703, 0, 0.5766], ["Y", "4i", 0.497, 0, 0.7441], ["Sn", "2a", 0, 0, 0], ["As", "4i", 0.3323, 0, 0.6645], ["Se", "2c", 0, 0, 0.5], ["Se", "4i", 0.3334, 0, 0.1681]], "relaxed_in": "r²SCAN+rVV10", "starting_structure": "a calculated one from the Alexandria database"}, "ground_state": {"method": "r²SCAN+rVV10", "program": "our DFT code", "energy_above_hull_meV_per_atom": 17, "magnetic_order": "none"}, "notes_on_the_results": {"notes": ["Part of Y 4d lies far down, among the s bands, which pull its lower mark down to −9.3 eV, and can pull its centre too, which comes out at −3.41 eV, so neither is given as a value.", "Within 1.5 eV of the Fermi level the density of states, per eV and atom and averaged over about 0.1 eV, is highest (0.78) at the upper end of that range. Within 1.5 eV of the Fermi level it is lowest (0.15) at −0.85 eV."]}, "run_times": {"this_property": ["Our DFT code, r²SCAN+rVV10 single point with density of states (12 atoms, 405 k-points, 2,048-point k-mesh for the density of states): 1.7 min on 16 vCPUs (AMD EPYC)."]}}